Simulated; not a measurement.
{"formula": "RhPt2Au", "space_group": "R-3m", "property": "orbital make-up of the electronic states", "method": {"name": "r²SCAN, with Löwdin's projections of the states", "program": "our DFT code", "known_error": "In our tests on 61 crystals, our DFT code and VASP agreed within 0.05 eV on a centre and 1 point on a share nine times in ten, but another choice of orbitals often changes a share by 10 to 60% of itself, and typically moves a centre by 0.1 eV, or by 0.3 for an early metal's d and 0.7 for a metal's p."}, "notes": ["Our DFT code projects the states on free atoms' orbitals, made orthogonal by Löwdin's method, and our own script averages over energy, so counts and shares are approximate.", "A shell's centre is the mean energy of the middle 80% of its filled states, over all its element's atoms, and its marks are the means around their 10% and 90% points. Its count includes its share of the bonds, so a formally empty shell has one too.", "Energies are from the Fermi level, and states are counted down to −12 eV. A shell may have gaps between its marks, so its centre is a mean and needn't be a level. Weight in a distant band can pull a mark far out, and the centre too.", "Densities of states are of both spins, and are converged to about 5%, except beside narrow peaks and in dips. Those at the Fermi level are averaged over about 0.1 eV, so beside a steep edge they take in its tail.", "The rest of the states lies in shells that aren't named, such as most elements' outer s, or in no orbital, as between the atoms. Most metals' empty p shells aren't projected on, so their neighbours' counts and shares take in part of that weight.", "These states are calculated without spin–orbit coupling, which would split Au 5d and Pt 5d.", "The remaining notes are on the crystal's structure and ground state.", "The magnetic orders were compared without spin–orbit coupling, which is strong on Rh, and can change which is lowest.", "r²SCAN can give a metal moments that are too large, or that the real one lacks, and can choose the wrong order."], "caution": "The crystal's structure or ground state is in some doubt; see the notes after the results.", "values": {"filled_shells": {"Rh 4d": {"electrons_per_atom": 8.1, "centre_eV": -2.71, "lower_mark_eV": -5.3, "upper_mark_eV": -0.4}, "Pt 5d": {"electrons_per_atom": 9.0, "centre_eV": -3.28, "lower_mark_eV": -5.9, "upper_mark_eV": -0.8}, "Au 5d": {"electrons_per_atom": 9.7, "centre_eV": -4.34, "lower_mark_eV": -6.6, "upper_mark_eV": -1.8}}, "states_at_the_fermi_level_per_eV_per_atom": 0.96, "mean_states_per_eV_per_atom_in_ranges_from_the_fermi_level": {"−1.5 to 0 eV": 1.19, "−0.3 to 0 eV": 1.24, "0 to 0.3 eV": 0.72, "0 to 1.5 eV": 0.58}, "shares_at_the_fermi_level_percent": {"Pt 5d": 48, "Rh 4d": 40, "Au 5d": 4, "the rest": 8}, "states_at_the_fermi_level_per_eV_per_atom_of_its_element": {"Rh 4d": 1.52, "Pt 5d": 0.92, "Au 5d": 0.17}}, "structure": {"cell": {"a": 2.794, "c": 27.654}, "sites": [["Rh", "3a", 0, 0, 0], ["Pt", "6c", 0, 0, 0.2537], ["Au", "3b", 0, 0, 0.5]], "relaxed_in": "r²SCAN", "starting_structure": "a calculated one from the Alexandria database"}, "ground_state": {"method": "r²SCAN", "program": "our DFT code", "energy_above_hull_meV_per_atom": 48, "magnetic_order": "ferromagnetic", "kind_of_order_is_decided_in_this_method": false}, "notes_on_the_results": {"notes": ["Within 1.5 eV of the Fermi level the density of states, per eV and atom and averaged over about 0.1 eV, is highest (1.30) at −0.30 eV. Within 1.5 eV of the Fermi level it is lowest (0.29) at the upper end of that range.", "The remaining notes are on the crystal's structure and ground state.", "The magnetic order is undecided, since the lowest states are too close to rank with confidence."]}, "run_times": {"this_property": ["Our DFT code, r²SCAN single point with density of states, 2 runs (4 atoms, 27×27×27 k-mesh for the density of states, spin-polarised): 70 s (15×15×15 k-mesh) and 2.2 min (22×22×22 k-mesh) on 16 vCPUs (AMD EPYC)."]}}